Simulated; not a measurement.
{"formula": "TmNi2B2C", "space_group": "I4/mmm", "property": "sound speeds, the Debye temperature, and rough estimates of the thermal conductivity", "method": {"name": "Christoffel's equation for sound, starting from the crystal as relaxed in PBE+D3", "program": "dft", "run_in": "PBE+D3", "by_quantity": ["Debye temperature, longitudinal speed of sound, transverse speed of sound: PBE+D3, from the elastic constants"], "in_general": "The elastic constants, from strained cells in the ground state's own method, give the speeds and the Debye temperature. Cahill's model gives the conductivity of a glass, and Slack's formula a rough one for the crystal, with no scattering calculated and the anharmonicity guessed from Poisson's ratio. In our test on 51 measured crystals, with r²SCAN's elastic constants, Slack's was typically off by a factor of 2.6, either way. The ground state's own program gives the stresses. Our own scripts fit the elastic constants to them, and apply the published formulas.", "caveats": ["Our PAW files hold the 4f electrons of Tm in the core, as those of a trivalent ion, so its 4f moments and levels are left out unless a method treats that shell by name."]}, "structure": {"cell": {"a": 3.463, "c": 10.419}, "sites": [["Tm", "2a", 0, 0, 0], ["Ni", "4d", 0, 0.5, 0.25], ["B", "4e", 0, 0, 0.3576], ["C", "2b", 0, 0, 0.5]], "relaxed_in": "PBE+D3", "starting_structure": "a calculated one from the Materials Project"}, "values": {"longitudinal_sound_speed_of_a_polycrystal_in_km/s": 6.0, "shear_sound_speed_of_a_polycrystal_in_km/s": 3.05, "Debye_mean_of_the_sound_speeds_in_km/s": 3.37, "highest_sound_speed_in_any_direction_in_km/s": 6.71, "lowest_sound_speed_in_any_direction_in_km/s": 2.67, "acoustic_impedance_of_a_polycrystal_in_MRayl": 51.1, "Debye_temperature_from_the_elastic_constants_in_K": 460, "least_lattice_thermal_conductivity_at_300_K_by_Cahill's_model_in_W/(m_K)": 1.19, "lattice_thermal_conductivity_at_300_K_by_Slack's_formula_in_W/(m_K)": null}, "notes_on_the_results": {"notes": ["Sound, from the elastic constants by the DFT code's PBE+D3: in a polycrystal 6.00 km/s lengthwise and 3.05 in shear, from a bulk modulus of 201 GPa, a shear modulus of 79.1 GPa and a density of 8.50 g/cm³. Its acoustic impedance is 51.1 MRayl.", "The three waves' speeds in km/s are 5.90, 4.23 and 2.67 along a; 5.98, 2.67 and 2.67 along c. Over all directions they range from 2.67 to 6.71.", "Debye temperature: 460 K, from a mean speed of 3.37 km/s, which is over the single crystal's directions and weights the slowest waves most.", "Cahill's model gives 1.19 W/(m K) at 300 K for the conductivity that its lattice would have as a glass, which is roughly the least that it could have.", "In PBE+D3 it is a metal, whose electrons carry and scatter heat, so Slack's estimate is left out."]}, "run_times": {"this_calculation": ["PBE+D3 relaxation in a fixed cell for the elastic constants, 4 runs (6 atoms, 20×20×20 k-mesh): from 32 s (4 steps) to 2.2 min (5 steps) on 16 vCPUs, summing to 4.5 min."]}}